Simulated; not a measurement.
{"formula": "Cs3KAu2H6", "space_group": "P-3m1", "property": "effective masses", "method": {"name": "r²SCAN+rVV10 without spin–orbit coupling or phonons, as the bare bands' conductivity masses, averaged over each edge's carriers at 300 K", "program": "The DFT code and BoltzTraP2 26.3.1", "known_error": "In our tests against HSE06 with spin–orbit coupling, r²SCAN's mean masses were 8% off for the electrons of 12 semiconductors and 13% off for the holes of nine, which were mostly too light."}, "notes": ["A carrier's mass is the harmonic mean over directions.", "The distance to the next band is the least at one k-point, among the states within 0.1 eV of the edge.", "Coordinates of k are in the reciprocal axes of the conventional cell.", "The remaining notes are on the crystal's structure and ground state.", "The gap in r²SCAN+rVV10 is typically 20 to 30% too narrow, by our tests."], "structure": {"cell": {"a": 6.666, "c": 7.346}, "sites": [["Cs", "1a", 0, 0, 0], ["Cs", "2d", "1/3", "2/3", 0.2592], ["K", "1b", 0, 0, 0.5], ["Au", "2d", "1/3", "2/3", 0.7293], ["H", "6i", 0.1847, 0.8153, 0.7256]], "relaxed_in": "r²SCAN+rVV10", "starting_structure": "a calculated one from the Alexandria database"}, "values": {"electron_mass_mₑ": 1.6, "electron_masses_by_direction_mₑ": {"in the ab plane": 1.9, "along c": 1.2}, "electron_density_of_states_mass_mₑ": 2.2, "effective_density_of_conduction_states_at_300_K_per_cm3": 8e+19, "conduction_bottom_at": "near k = (0, 0, 0.4)", "distance_to_the_next_conduction_band_eV": 0.26, "hole_mass_mₑ": 0.94, "hole_masses_by_direction_mₑ": {"in the ab plane": 0.85, "along c": 1.2}, "hole_density_of_states_mass_mₑ": 1.4, "effective_density_of_valence_states_at_300_K_per_cm3": 4.2e+19, "valence_top_at": "K", "distance_to_the_next_valence_band_eV": 0.35}, "ground_state": {"method": "r²SCAN+rVV10", "program": "dft", "energy_above_hull_meV_per_atom": 51, "magnetic_order": "none"}, "run_times": {"this_property": ["r²SCAN+rVV10 single point with band energies, 2 runs (12 atoms, 36 k-points): 10 s (bands at 1 k-point) and 20 s (bands at 31 k-points) on 4 vCPUs (Intel Xeon).", "r²SCAN+rVV10 single point with band energies, 4 runs (12 atoms, 36 k-points): from 11 s to 23 s (both of those: bands at 320 k-points) on 16 vCPUs (Intel Xeon), summing to 62 s.", "BoltzTraP2, band interpolation and Boltzmann transport (12 atoms, 5 bands, 435 irreducible k-points): 4 s on 4 vCPUs (AMD EPYC).", "Together these used 19 vCPU-minutes."]}}